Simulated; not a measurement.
{"formula": "CrNiRu3", "space_group": "P2_1/m", "property": "magnetocrystalline anisotropy and orbital moments", "method": {"name": "r²SCAN with spin–orbit coupling, in the projected form, by second variation, summed by tetrahedra", "program": "dft", "known_error": "On 20 ferromagnetic metals in our tests, given their measured structures and orders, it had the measured easy direction for 16 and the anisotropy constant within a factor of two for 10, but another order can reverse its sign. r²SCAN has no unique form for spins that can tilt. On 60 random magnets with small cells, in the DFT code but with smearing, older PAW data and coarser k-meshes, the spin–orbit part in its multicollinear form, which we trust less, differed from the projected form's by a median of 21%, and had the other sign for 6. In the projected form, second variation came within 10% of self-consistent runs for 56 of the 58 of those that had both."}, "notes": ["The anisotropy is for 0 K, and includes the dipolar energy. We haven't tested the orbital moments against measurements.", "An element's sites are numbered as they come in the structure.", "The remaining notes are on the crystal's structure and ground state.", "r²SCAN puts the magnetic metals Cr, Fe and Co too low in energy beside many of their compounds, so one that has been made can seem unstable, most of all where that element is among its competing phases.", "r²SCAN can give a metal moments that are too large, or that the real one lacks, and can choose the wrong order."], "values": {"anisotropy_constant_MJ_per_m3": 0.11, "anisotropy_energy_meV_per_magnetic_atom": 0.044, "easy_axis": "b", "hard_axis": "[302]", "direction_is_clear_of_the_k_point_error": true, "spin_magnetisation_T": 0.11, "orbital_moments_μB": {"spins along b": {"Cr": -0.002, "Ni": 0.016, "Ru1": 0.019, "Ru2": 0.025, "Ru3": 0.026}, "spins along [3 0 −2]": {"Cr": 0.008, "Ni": 0.022, "Ru1": 0.022, "Ru2": 0.019, "Ru3": 0.018}}}, "structure": {"cell": {"a": 4.618, "b": 4.194, "c": 6.986, "beta": 109.15}, "sites": [["Cr", "2e", 0.0614, 0.25, 0.302], ["Ni", "2e", 0.4685, 0.25, 0.0948], ["Ru", "2e", 0.2752, 0.25, 0.7101], ["Ru", "2e", 0.6677, 0.25, 0.493], ["Ru", "2e", 0.8562, 0.25, 0.8993]], "relaxed_in": "r²SCAN", "starting_structure": "a calculated one from the Alexandria database"}, "ground_state": {"method": "r²SCAN", "program": "dft", "energy_above_hull_meV_per_atom": 72, "magnetic_order": "ferrimagnetic"}, "notes_on_the_results": {"notes": ["Spin–orbit coupling is added to the collinear state by second variation. In r²SCAN the spin moments within atomic spheres are Cr 2.17, Ni −0.32, Ru1 −0.41, Ru2 −0.45, Ru3 −0.53 μB. The magnetic atoms are taken to be those of Cr.", "The easiest direction is b. Spins along [3 0 −2] cost 0.044 meV per magnetic atom more, and along [302], the hardest, 0.189. The barrier between the first two is K = 0.111 MJ/m³, to within about 0.032 from the k-points and how they are summed.", "In meV per magnetic atom, the energy along [3 0 −2] less that along b is made of +0.053 from spin–orbit coupling in second variation with smearing, −0.005 from removing the smearing and −0.003 from the dipolar fields between the atoms (without a sample's shape). Half the change in each element's spin–orbit energy is Cr +0.003, Ni +0.084, Ru −0.036. That splits what two elements cause together equally between them, and would add up to the first part if second order were exact.", "Orbital moments are means over a site's atoms, projected on orthogonalised (Löwdin) atomic orbitals, in second variation, and positive where parallel to the atom's spin.", "The anisotropy field 2|K|/M would be 2.52 T and the hardness 3.38, but no field, magnetic hardness or energy product is given as a value where μ₀M is under 0.2 T.", "The dipolar part is summed over the spin density of the run without spin–orbit coupling. It leaves out each atom's field on itself, taking an atom to be all the points that lie nearest to it. With touching spheres as the atoms, it would be −0.004 meV per magnetic atom, in place of −0.003.", "In its projected form, r²SCAN sees the spin density only along the direction that is being tested, so a tilt of the spins away from that direction has no exchange field.", "The finest k-mesh has 2,304 points. The directions' energies are summed on it by tetrahedra, which have no smearing but converge more slowly with the k-mesh. The density, the spin and orbital moments and the elements' shares have a Gaussian smearing of 0.1 eV. The PAW data and the cutoff, of 528 eV, are the defaults of the DFT code."]}, "run_times": {"this_property": ["r²SCAN single point (10 atoms, 288 k-points, spin-polarised): 39 s on 8 vCPUs (Intel Xeon).", "NumPy and SciPy, dipolar sum over the spin density: 6 s on 8 vCPUs (Intel Xeon).", "r²SCAN single point with force-theorem magnetic anisotropy, continued from the converged state (10 atoms, 288 k-points, 2,304-point k-mesh for the non-self-consistent bands, spin-polarised): 4.9 min on 8 vCPUs (Intel Xeon).", "Together these used 45 vCPU-minutes."]}}